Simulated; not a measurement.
{"formula": "Sc2IrIn", "space_group": "P4/mmm", "property": "optical response and colour of a metal", "method": {"name": "r²SCAN", "program": "dft", "known_error": "In our tests on 21 metals, its reflectance near 633 nm missed the measured one by 4 percentage points in the median, but by 19 to 28 in copper, TiN and AuAl₂, and in an earlier test by 38 in VN."}, "notes": ["The spectrum is that of independent particles, without local fields or spin–orbit coupling. The free electrons' damping isn't calculated, but taken as 0.1 eV. The transitions between bands are smeared by 0.1 eV, and their lifetimes, which would smooth peaks and dips, are left out.", "A reflectance is a flat surface's at normal incidence, and the colour is that of its mirror reflection in daylight. They and ε are means over polarisations. The film is free-standing and has that mean ε, and the sunlight is AM1.5G. The sphere is far smaller than the wavelength, and a value for a range is a mean over photon energy. The dip is the lowest clear local minimum from 390 to 750 nm, and its place is only rough.", "The lowest plasmon is taken as the first energy at which ε₁ rises through zero with an ε₂ under 2, or under 5 if that zero is sharp. The strongest peak of energy loss can lie far higher. Over 8 eV ε₁ often grazes zero, so the plasmon can be many eV wide, and another zero could have counted. Its energy hasn't been tested against measurement."], "values": {"unscreened_plasma_energy_of_free_electrons_eV": 4.13, "least_unscreened_plasma_energy_over_polarisations_eV": 3.71, "polarisation_of_plasmon_and_onset": "along c", "lowest_plasmon_eV": 12.82, "interband_onset_eV": null, "reflectance_percent": {"450 nm": 46, "550 nm": 49, "633 nm": 53, "650 nm": 53}, "permittivity_at_633_nm": {"ε1": 0.9, "ε2": 20}, "dip_in_reflectance": {"wavelength_nm": 400, "reflectance_percent": 41}, "interband_ε2": {"0.5 eV": 19, "0.75 eV": 20, "1 eV": 25, "1.25 eV": 27, "1.5 eV": 28, "2 eV": 19, "3 eV": 12, "5 eV": 14}, "colour_CIELAB": {"L*": 76, "a*": 2, "b*": 4, "C*": 4}, "sunlight_absorbed_by_an_opaque_piece_percent": 46, "daylight_through_a_10_nm_film_percent": 26, "width_of_hyperbolic_range_eV": 0.0, "absorption_of_a_small_sphere_in_water_um2_per_um3": {"400 to 700 nm": 16, "700 to 1350 nm": 4.9}, "mean_interband_ε2_from_800_to_2500_nm": 24}, "structure": {"cell": {"a": 3.142, "c": 7.928}, "sites": [["Sc", "2g", 0, 0, 0.2107], ["Ir", "1c", 0.5, 0.5, 0], ["In", "1d", 0.5, 0.5, 0.5]], "relaxed_in": "r²SCAN", "starting_structure": "a calculated one, made by putting other elements into a structure from the Materials Project or the Crystallography Open Database and relaxing it with the learned potential PET-OMat"}, "ground_state": {"method": "r²SCAN", "program": "dft", "energy_above_hull_meV_per_atom": 9, "magnetic_order": "none"}, "notes_on_the_results": {"notes": ["The free electrons' plasma energy is 4.13 eV (3.7 across c and 4.9 along c). The plasmon is given for light polarised along c, where the crystal conducts best. That polarisation's ε₁ first rises through zero at 2.28 eV, but with an ε₂ of 11 that is too damped to count as a plasmon. The lowest zero that is sharp, or has little loss, is the plasmon at 12.82 eV.", "Up to 8 eV, the mean ε₂ of the transitions between bands has local peaks of 29 at 1.4 eV and 16 at 4.7 eV. For light polarised along c, the ε₂ of the transitions between bands is already over 1 at 0.3 eV, the lowest energy that is looked at, so no onset is given. A clear window, in which it stays under 1 just above the plasmon, is looked for only where the plasmon lies under 5 eV.", "At 633 nm, by axis, ε is 2.1 + 22i across c and −1.5 + 14i along c. Depending on the polarisation, it reflects 54% across c and 50% along c, a contrast of 4 points.", "The absorption of a small sphere of it in water has no strong, clear peak between 0.5 and 5 eV, but rises to 38 μm² per μm³ by 5 eV. The sphere's plasmon needs ε₁ near −3.5 and a small ε₂.", "From 0.69 eV to 2.27 eV, ε₁ is negative for one polarisation and positive for another, and that is the widest of several such stretches. But to count as hyperbolic it has to be larger in size than ε₂ in both, and no such range is 0.05 eV wide. Within that stretch it comes nearest at 0.81 eV, where ε is 9.5 + 23i across c and −11 + 28i along c."]}, "run_times": {"this_property": ["r²SCAN single point with independent-particle optics (4 atoms, 768 k-points, 192-point k-mesh for the optics, 67 bands, k·p interpolation between the k-points): 30 s on 4 vCPUs (AMD EPYC)."]}}